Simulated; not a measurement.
{"formula": "CaCo4As12", "space_group": "Im-3", "property": "band gap", "method": {"name": "HSE06, without phonons or spin–orbit coupling", "program": "dft", "known_error": "In our tests HSE06 and r²SCAN disagreed on which magnets are half-metals, as on Co₂MnSi and Co₂FeSi, and we have no test of one spin's gap against measurement."}, "notes": ["The run keeps the crystal's symmetry, so it could miss a gap that needs orbitals or charges to order.", "HSE06 exaggerates a metal's splitting of the spins, and can make a half-metal of one that really has no such gap, or no moments.", "The remaining notes are on the crystal's structure and ground state.", "r²SCAN puts the magnetic metals Cr, Fe and Co too low in energy beside many of their compounds, so one that has been made can seem unstable, most of all where that element is among its competing phases."], "caution": "The crystal's structure or ground state is in some doubt; see the notes after the results.", "values": {"band_gap_eV": 0.0, "gap_of_one_spin_eV": 0.68, "sizes_of_the_largest_moments_within_atomic_spheres_μB": {"Co": 0.75}}, "structure": {"cell": {"a": 8.306}, "sites": [["Ca", "2a", 0, 0, 0], ["Co", "8c", 0.25, 0.25, 0.25], ["As", "24g", 0, 0.1527, 0.344]], "relaxed_in": "r²SCAN", "starting_structure": "a guess, made by putting other elements into a known structure and scaling its cell"}, "ground_state": {"method": "r²SCAN", "program": "dft", "energy_above_hull_meV_per_atom": 60, "band_gap_eV": 0.0, "magnetic_order": "ferromagnetic"}, "notes_on_the_results": {"notes": ["It is a half-metal in HSE06: the minority spin has a gap of 0.68 eV, with the Fermi level about 0.6 eV above the gap's lower edge.", "In r²SCAN it isn't a half-metal.", "The remaining notes are on the crystal's structure and ground state.", "DFT often gives a metal weak moments that the real one lacks, so this one's may not be real."]}, "run_times": {"this_property": ["HSE06 single point with band energies (17 atoms, 4×4×4 k-mesh, bands at 7 k-points, spin-polarised): 3.0 min on 16 vCPUs (Intel Xeon).", "HSE06 single point (17 atoms, 4×4×4 k-mesh, spin-polarised): 43 s on 16 vCPUs (AMD EPYC).", "Together these used 59 vCPU-minutes."]}}